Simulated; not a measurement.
{"property": "core-level binding energies and their shifts (XPS)", "surface": "amorphous SiO₂ with 4.1 OH per nm²", "species": "SiH3(NiPr2) ((diisopropylamino)silane), after a reaction on the surface. It is split into C6H16NSi (bonded to the surface's O) and H (bonded to the surface's Si). Within the adsorbate 1 Si–H bond opened. Within the slab 1 Si–O bond opened.", "structure_from": "r²SCAN+rVV10 in our DFT code relaxed it, after a search with a learned potential. That search was for the whole adsorbate and met this product on the way, so other products may lie lower, and the barrier to it wasn't calculated. In that functional it lies at -1.64 eV from the clean slab and the free adsorbate.", "series": ["Core levels of the products of the adsorption of the monoaminosilanes on amorphous SiO₂ with 4.1 OH per nm², changing the amino group", "Core levels of the products of the adsorption of SiH3(NiPr2) on hydroxylated amorphous oxides, changing the oxide", "Core levels of the products of the adsorption of SiH3(NiPr2) on hydroxylated SiO₂, changing its form and face", "Core levels of the products of the adsorption of SiH3(NiPr2) on the metals, nitrides and oxides that meet in selective deposition, changing the surface", "Core levels of the products of the adsorption of SiH3(NiPr2) on amorphous SiO₂, changing how the surface is ended"], "slab": "The slab was cut from a glass that the learned potential PET-MAD-S 1.6 quenched from the melt, and that r²SCAN+rVV10 relaxed to zero stress. Its lower part is held, and the cut bonds there are capped with H or OH. That potential chose which silanols to condense, and annealed the top, and r²SCAN+rVV10 then chose among several forms. Here its cell has 60 O, 30 Si, 29 H, 6 C and N in all, on 1.45 nm², which makes 0.69 of the added species per nm². This is one patch of 1.5 nm² of one glass, whose sites differ from each other and from other patches'. It has strained small rings, and hollows about 5 Å deep. The clean face is metastable, as a rearranged form of a slab of 101 atoms lies about 1.6 eV lower in r²SCAN+rVV10.", "definition": "A binding energy is the energy that takes one electron out of that atom's core shell, with the other electrons relaxed and the nuclei held, as in the main line of an X-ray photoelectron spectrum (XPS). It counts from the clean face's vacuum level, with the substrate's own lines held where they are on the clean face, as spectra are aligned in practice. A measured spectrum counts from the sample's Fermi level, and so lies several eV lower, so it's the distances between the lines here, the substrate's included, that compare with one. A shift is this line less the other, so that a positive one is a higher binding energy. Its initial-state part is the change in the depth of the shell's Kohn–Sham level without a hole, and its final-state part is the rest, which is negative where the hole is better screened. Satellites, multiplets and vibrations are left out.", "method": "Plane-wave PAW DFT in VASP 6.6.1, in r²SCAN, HSE06 and PBEsol, all on that one structure, with a cutoff of 450 eV, real-space projectors, Gaussian smearing of 0.05 eV, the Γ point, and the Coulomb kernel cut off across the vacuum. The PAW files are O, Si_GW, H, C and N_GW. Each energy is the difference of two self-consistent total energies, with and without the hole (ΔSCF). The hole is spherical and has no spin, and the rest of the core is frozen. The runs have no spin. The electron leaves the slab. Our own classical correction turns the thin slab, with a hole in every cell, into a thick solid with one hole. It treats the hole as a charge in a layered dielectric (after Komsa and Pasquarello, Phys. Rev. Lett. 110, 095505, 2013), whose permittivity is the slab's own answer to a field in r²SCAN. With a hole the bands' fillings are held, with few or no empty bands, so VASP's warnings of too few bands and of their order are expected. The energy is minimised until a step gains under 3 meV, or for at most 16 steps (twice, if those still gain over 30), in PBEsol from the ground state's orbitals, and then in each other functional from the last one's. That aims at the state which grows out of the ground state, though where the hole pulls an empty level down, electrons can drift into it. Charges are Bader's, from critic2, and count the hole's own. They're only a rough guide to a shift, since a hole makes its atom's basin swell, and the border between two atoms of one element moves easily. So a species' gain of Bader electrons overstates what the hole draws from the slab, most of all where its atom is bonded to the surface. A bond here is a distance within about 0.4 Å of the sum of two covalent radii. For H that is 0.3 Å, so a line's fragment may be named without an H that bridges to the surface.", "scale": "The calculation gives only differences, so each functional is made to match one measured line of each element, which no shift depends on: Si 2p3/2 at 107.1 eV in SiH4 gas (our estimate from the 107.3 eV that Ozaki et al., 2016 give for Si 2p, which we take for the doublet's centre); N 1s at 405.52 eV in NH3 gas (as given by Jana and Herbert, 2023); C 1s at 290.84 eV in CH4 gas (as given by Wang and Chong, 2025); O 1s at 539.9 eV in H2O gas (as given by Ozaki et al., 2016).", "known_errors": "Our lab check was on OH, water and small molecules on oxides, half of them on TiO₂. r²SCAN missed 14 measured shifts between two lines of one element in one sample by 0.30 eV on average, or 11% of their mean size (HSE06 by 0.31 eV and PBEsol by 0.29 eV), and by 1.1 at most, and had the right sign in 14 of the 14 of 0.2 eV or more. It missed 4 distances between lines of unlike elements by 0.34 eV on average, or 0.16% (HSE06 by 0.26 eV and PBEsol by 0.53 eV), and by 0.5 at most. That met our own marks. It had no case like this one, with such a species on this sort of substrate, so these values' errors may be larger. On the molecules by which we chose the PAW files, r²SCAN's shifts differed on average from those of all-electron PySCF, whose whole core relaxes, by 0.18 eV for Si (7%; 6 molecules; 0.11 eV in the final-state part alone), 0.04 eV for N (1%; 8 molecules; 0.02 eV in the final-state part alone), 0.05 eV for C (1%; 10 molecules; 0.03 eV in the final-state part alone) and 0.03 eV for O (2%; 8 molecules; 0.05 eV in the final-state part alone). In tests on a few insulators and semiconductors, a line moved by 0.03 eV on average and 0.16 at most with the holes twice as far apart, at the same coverage (21 holes, in PBEsol); by 0.03 eV on average and 0.10 at most with a thicker slab (9 holes, in PBEsol); by 0.01 eV on average and 0.08 at most with a finer k-mesh (15 holes, in PBEsol); by 0.03 eV on average and 0.13 at most with a cutoff of 600 eV and exact projectors (9 holes, in r²SCAN). Between our thin slabs of one compound, the distance of the substrate's own lines from each other varies by up to about 0.4 eV (0.7 in SrTiO₃). No shift of a surface species from a free molecule was checked against measurements, and such a one also has the error of the face's vacuum level. The lines are for this coverage, and include the field of the species in the other cells. In three PBEsol tests outside metals, a quarter of the coverage moved a line by 0.14 to 0.37 eV, or 14 to 27% of the species' change to the vacuum level. A line also depends on its structure: bonds 0.02 Å shorter moved one molecule's Hf 4f by 0.22 eV.", "substrate": {"about": "Its own lines are of a hole on one atom near the clean slab's middle, which is only 5 Å under its outermost atoms, moved by their initial-state shifts to the mean of that element's atoms there.", "binding_energy_eV": {"Si 2p3/2": {"r²SCAN": 108.86, "HSE06": 108.91, "PBEsol": 108.59}, "O 1s": {"r²SCAN": 538.2, "HSE06": 538.17, "PBEsol": 538.16}}, "standard_deviation_of_those_atoms'_levels_in_r²SCAN_eV": {"Si": 0.18, "O": 0.16}, "electronic_permittivity_in_the_slab's_middle_in_r²SCAN": 2.3, "change_of_the_vacuum_level_from_the_clean_face's_in_r²SCAN_eV": -0.63}, "lines": [{"line": "Si 2p3/2", "atom": "Si1", "which_is": "Si in C6H16NSi, bonded to 2 H and N, and to O of the surface", "atoms_like_it_with_itself": 1, "bond_lengths_ang": {"H": [1.48, 1.48], "N": [1.74], "surface O": [1.65]}, "height_over_the_clean_face's_outermost_heavy_atom_ang": 0.6, "binding_energy_eV": {"r²SCAN": 107.51, "HSE06": 107.57, "PBEsol": 107.39}, "shifts": [{"from": "the substrate's own line", "eV": {"r²SCAN": -1.35, "HSE06": -1.35, "PBEsol": -1.2}, "initial-state_part_in_r²SCAN_eV": -1.15, "final-state_part_in_r²SCAN_eV": -0.2}, {"from": "free SiH3(NiPr2)'s Si bonded to 3 H and N", "eV": {"r²SCAN": 1.1, "HSE06": 1.12, "PBEsol": 1.0}, "initial-state_part_in_r²SCAN_eV": 1.72, "final-state_part_in_r²SCAN_eV": -0.62}], "in_r²SCAN": {"bader_charge_without_and_with_the_hole_e": [2.88, 2.45], "species'_gain_of_bader_electrons_with_the_hole": 0.23, "correction_for_the_hole's_images_already_included_eV": 2.44}}, {"line": "N 1s", "atom": "N2", "which_is": "N in C6H16NSi, bonded to 2 C and Si", "atoms_like_it_with_itself": 1, "bond_lengths_ang": {"C": [1.49, 1.5], "Si": [1.74]}, "hydrogen_bonds": ["accepted from O, 1.76 Å from the H"], "height_over_the_clean_face's_outermost_heavy_atom_ang": 0.9, "binding_energy_eV": {"r²SCAN": 404.29, "HSE06": 404.36, "PBEsol": 404.43}, "shifts": [{"from": "free SiH3(NiPr2)'s N bonded to 2 C and Si", "eV": {"r²SCAN": 0.66, "HSE06": 0.69, "PBEsol": 0.63}, "initial-state_part_in_r²SCAN_eV": 1.47, "final-state_part_in_r²SCAN_eV": -0.81}], "in_r²SCAN": {"bader_charge_without_and_with_the_hole_e": [-1.51, -1.33], "species'_gain_of_bader_electrons_with_the_hole": 0.13, "correction_for_the_hole's_images_already_included_eV": 2.47}}, {"line": "C 1s", "atom": "C3", "which_is": "C in C6H16NSi, bonded to H, N and 2 C", "atoms_like_it_with_itself": 2, "bond_lengths_ang": {"H": [1.1], "N": [1.5], "C": [1.52, 1.53]}, "height_over_the_clean_face's_outermost_heavy_atom_ang": 0.0, "binding_energy_eV": {"r²SCAN": 291.54, "HSE06": 291.6, "PBEsol": 291.55}, "shifts": [{"from": "free SiH3(NiPr2)'s C bonded to H, N and 2 C", "eV": {"r²SCAN": 0.18, "HSE06": 0.2, "PBEsol": 0.12}, "initial-state_part_in_r²SCAN_eV": 0.95, "final-state_part_in_r²SCAN_eV": -0.77}], "in_r²SCAN": {"bader_charge_without_and_with_the_hole_e": [0.39, -0.72], "species'_gain_of_bader_electrons_with_the_hole": 0.08, "correction_for_the_hole's_images_already_included_eV": 2.4}}, {"line": "C 1s", "atom": "C4", "which_is": "C in C6H16NSi, bonded to 3 H and C", "atoms_like_it_with_itself": 4, "bond_lengths_ang": {"H": [1.09, 1.09, 1.09], "C": [1.53]}, "height_over_the_clean_face's_outermost_heavy_atom_ang": -0.4, "binding_energy_eV": {"r²SCAN": 290.14, "HSE06": 290.16, "PBEsol": 290.11}, "shifts": [{"from": "free SiH3(NiPr2)'s C bonded to 3 H and C", "eV": {"r²SCAN": -0.16, "HSE06": -0.16, "PBEsol": -0.23}, "initial-state_part_in_r²SCAN_eV": 0.6, "final-state_part_in_r²SCAN_eV": -0.76}], "in_r²SCAN": {"bader_charge_without_and_with_the_hole_e": [0.04, -1.1], "species'_gain_of_bader_electrons_with_the_hole": 0.05, "range_of_the_like_atoms'_initial-state_shifts_from_this_one_eV": [-0.03, 0.29], "correction_for_the_hole's_images_already_included_eV": 2.36}}, {"line": "O 1s", "atom": "O5", "which_is": "surface O bonded to Si, and to Si of the species", "atoms_like_it_with_itself": 1, "bond_lengths_ang": {"Si": [1.63], "species Si": [1.65]}, "height_over_the_clean_face's_outermost_heavy_atom_ang": -0.5, "binding_energy_eV": {"r²SCAN": 538.14, "HSE06": 538.11, "PBEsol": 538.13}, "shifts": [{"from": "the substrate's own line", "eV": {"r²SCAN": -0.07, "HSE06": -0.06, "PBEsol": -0.03}, "initial-state_part_in_r²SCAN_eV": 0.05, "final-state_part_in_r²SCAN_eV": -0.12}], "in_r²SCAN": {"bader_charge_without_and_with_the_hole_e": [-1.63, -0.92], "correction_for_the_hole's_images_already_included_eV": 2.35}}, {"line": "Si 2p3/2", "atom": "Si6", "which_is": "surface Si bonded to H and 3 O", "atoms_like_it_with_itself": 1, "bond_lengths_ang": {"H": [1.47], "O": [1.62, 1.62, 1.63]}, "height_over_the_clean_face's_outermost_heavy_atom_ang": -3.5, "binding_energy_eV": {"r²SCAN": 108.24, "HSE06": 108.3, "PBEsol": 108.03}, "shifts": [{"from": "the substrate's own line", "eV": {"r²SCAN": -0.62, "HSE06": -0.62, "PBEsol": -0.56}, "initial-state_part_in_r²SCAN_eV": -0.59, "final-state_part_in_r²SCAN_eV": -0.03}], "in_r²SCAN": {"bader_charge_without_and_with_the_hole_e": [3.09, 3.06], "correction_for_the_hole's_images_already_included_eV": 2.17}}], "agreement_of_the_functionals": {"shifts_whose_sign_they_agree_on": 6, "shifts_whose_sign_they_disagree_on": 0, "other_shifts_within_0.1_eV_of_zero_in_one_or_more": 1, "their_mean_span": "0.08 eV, or 14% of the shifts' mean size"}, "clean_face's_top_atoms'_binding_energies_in_r²SCAN_eV": ["O bonded to H and Si, 0.0 Å deep: 537.80", "O bonded to H and Si, 0.4 Å deep: 538.92", "Si bonded to 4 O, 1.7 Å deep: 108.88", "O bonded to 2 Si, 2.8 Å deep: 538.15"], "structure": {"about": "In Å, with z along the outward normal. The atoms with lines are numbered, and the rest of the species and the slab's nearest atoms follow.", "cell_ang": [[12.048, 0.0, 0.0], [-0.184, 12.041, 0.0], [0.0, 0.0, 25.0]], "atoms": ["Si1 0.00 0.00 0.00", "N2 1.08 1.34 0.29", "C3 2.23 1.42 -0.67", "C4 2.58 2.86 -1.05", "O5 -1.13 0.43 -1.13", "Si6 -11.64 -1.73 -4.13", "H 0.73 -1.16 -0.55", "H -0.72 -0.34 1.24", "C 3.47 0.69 -0.17", "C 1.35 1.83 1.67", "C 0.19 2.66 2.19", "C 1.70 0.71 2.66", "H 3.86 1.15 0.74", "H 3.27 -0.36 0.03", "H 4.26 0.76 -0.92", "H 1.89 0.91 -1.58", "H 2.88 3.44 -0.18", "H 1.74 3.36 -1.53", "H 3.42 2.86 -1.75", "H 2.22 2.48 1.59", "H -0.74 2.08 2.19", "H 0.03 3.55 1.58", "H 0.38 2.98 3.21", "H 2.48 0.05 2.27", "H 2.06 1.15 3.59", "H 0.82 0.11 2.90", "H -12.56 -1.62 -3.00", "O -12.45 -2.14 -5.48", "O -10.91 -0.30 -4.37", "O -10.52 -2.87 -3.83", "Si -1.49 1.87 -1.81", "H 0.02 2.56 -0.43", "H -3.13 -0.77 -1.67", "H -0.23 4.65 -0.98", "O -0.68 3.02 -0.98", "O -6.57 -1.26 -1.91", "O -1.02 1.82 -3.35", "O -3.06 2.12 -1.70", "O -5.39 1.05 -2.12", "O -8.85 -2.51 -1.91", "O -8.44 -0.36 -3.54", "Si -14.01 -2.46 -5.63", "O -9.73 4.54 -4.15", "O 0.00 5.58 -0.79", "Si -9.44 0.29 -4.65", "Si -9.87 -3.60 -2.52", "O -11.07 -4.05 -1.52", "O -9.52 1.91 -4.57", "Si -7.79 -1.70 -2.85", "Si -5.25 -0.51 -2.47"]}, "run_times": ["the ground state of a slab in VASP, in PBEsol and then r²SCAN and then HSE06, with its answer to a field (126 atoms): 1,384 s on 16 vCPUs (AMD EPYC).", "a core hole of a slab in VASP, in PBEsol and then r²SCAN and then HSE06, 6 runs (126 atoms): 453 to 819 s each on 16 vCPUs (AMD EPYC, Intel Xeon)."]}